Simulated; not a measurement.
{"film": "amorphous InGaZnO₄", "defect": "an oxygen vacancy", "method": "Plane-wave PAW DFT in VASP 6.6.1, with the potentials In_d, Ga_d_GW, Zn, O and H, at 450 eV, in a periodic amorphous cell of about 72 metal atoms, made self-consistent at the one k-point (¼, ¼, ¼). Each run begins with a rough one in PBEsol, which in a charged cell gives a BRMIX warning, as it starts from neutral atoms. Every run is a single point at a structure that r²SCAN relaxed in our DFT code, in a cell that a learned potential had quenched. A defect's structure is a minimum from a search about one site. It needn't be the lowest there, nor its charge the stable one. The cell has one defect for about 100 O, and a uniform background cancels any charge. Its O are matched to the perfect film's by the least movement, which also names any vacant site, and a distance from the defect is from the nearest of that site and its H. r²SCAN and LAK are meta-GGAs, and HSE06 is a screened hybrid. A quadrupole coupling, as NMR sees it, is C_Q = eQV_zz/h, where V_zz is the largest principal value in size of the electric field gradient at the nucleus, with the atoms at rest and no spin. η is that tensor's asymmetry, from 0 to 1, and near 1 the sign of C_Q means little. Q is 2.85783 for ²H, −25.58 for ¹⁷O, 772 for ¹¹⁵In, 107 for ⁷¹Ga and 122 for ⁶⁷Zn, in mb (Pyykkö, Mol. Phys. 116, 1328, 2018), the last good to 8%. The cores are frozen, so their polarisation is left out. The atoms described are any H, any hydroxyl's O, the nearest metal to any H on metal and, where electrons are trapped, the nearby metal or pair of metals whose spheres gain most s electrons in r²SCAN. Beside an H, those must also match the metals that hold the electrons in our DFT code. If that leaves no O or no metal, the most changed one is added, which is that within 4 Å whose 1s level the defect moves most, up or down. In, Ga and Zn count as bonded to O within 2.65, 2.35 and 2.5 Å, and to H within 2.45, 2.2 and 2.25, and H to O within 1.3.", "film's_making": "The film is modelled by 8 cubic, periodic and stoichiometric cells of 168 atoms, with no surface and no hydrogen of their own. A learned potential cooled each from a melt, at 10 K/ps from 1,900 to 700 K, at no pressure. r²SCAN relaxed the cells to zero pressure, though a cube keeps a shear stress of about 1 GPa, and aged them: it put a vacancy (neutral, and +2) or a proton at each O, or a hydride beside each metal atom, relaxed, undid that and relaxed again, and kept any form that was over 0.04 eV lower with no O–O or metal–metal bond. A wider search can still find lower ones. A sputtered or ALD film isn't made so, and its structure may differ.", "known_errors": "Against PySCF's r²SCAN with all electrons in 11 small molecules, the gradients at In, Ga and Zn were on average 10 to 12% too small with the usual potentials, and 2 to 4% with semicore ones, which free the next s and p shells. With either they were about 4% too small at O, and 3% too large at H. In four cells of amorphous InGaZnO₄, semicore potentials raised In's by 10%, Ga's by 9% and Zn's by 4%. No value here is corrected for that. In five defects' cells with the usual potentials, a cutoff of 600 eV or four k-points moved an element's in r²SCAN by under 1% on average. No larger cell was tried, and no second code has repeated a film.", "lab_check": "Against seven measured couplings of Zn, Ga and O in crystalline oxides and hydroxides, r²SCAN's median miss was 20%, which misses our bar of 15%, LAK's 20% and HSE06's 18%. r²SCAN's were 20 to 26% too small at three Ga, 43% at the one Zn, and up to 17% too large at three O. With semicore potentials, which we tried afterwards, its median miss was 18%. We found none at In or H, or in a film.", "series": "Quadrupole couplings: oxygen vacancies in amorphous InGaZnO₄", "cell": {"name": "cell 5, site 152", "atoms_with_no_defect": "In24 Ga24 Zn24 O96", "side_Å": 12.84, "film's_density_g/cm³": 5.84}, "charge": "0", "metals_about_the_vacant_site_in_the_perfect_film": "InGaZn", "atoms_within_4_Å_of_the_defect_or_described_below,_by_their_numbers_in_this_cell,_xyz_in_Å": "the vacant site: 0.00 0.00 0.00; Ga 24: -1.48 -0.94 0.39; In 6: 1.01 -0.75 -1.71; Zn 63: 1.31 0.70 1.91; O 124: -2.57 -0.02 -1.01; O 150: -0.41 0.39 -2.74; O 110: -2.07 0.14 1.90; Ga 41: -1.56 1.51 -1.79; O 146: -0.31 -2.59 1.39; O 166: -0.05 2.24 2.01; O 86: 1.73 -2.42 -0.64; O 122: 2.02 1.45 -1.81; Ga 33: -1.85 1.98 1.69; O 149: 2.63 -0.87 1.75; O 155: -2.22 2.41 -0.14; O 139: 0.43 -0.44 3.28; Ga 39: 0.26 -3.44 -0.21; O 154: -1.36 -3.20 -1.14; O 115: 2.71 2.12 1.54; In 11: 1.38 -2.35 2.60; O 125: -0.59 3.10 -2.07; O 135: -3.00 -2.13 0.96", "about_this_form": ["In r²SCAN this form's highest filled level lies over the conduction edge or within 0.3 eV of it, so in a larger cell the band may take its electrons."], "nuclei": [{"nucleus": "¹⁷O of atom 166", "is": "the most changed O within 4 Å", "neighbours_(and_how_many_O_each_metal_has)": "Ga at 1.85 Å (4 O), Zn at 2.05 Å (4 O), Zn at 2.13 Å (5 O), In at 2.15 Å (5 O)", "from_the_defect_Å": 3.01, "in_the_perfect_film": "Ga at 1.83 Å (4 O), Zn at 2.06 Å (5 O), In at 2.12 Å (5 O), Zn at 2.14 Å (5 O)", "moved_from_there_Å": 0.09, "in_the_perfect_film_in_r²SCAN": {"C_Q_MHz": -2.99, "η": 0.28}, "C_Q_MHz": {"r²SCAN": -2.97, "LAK": -2.82, "HSE06": -3.12}, "η": {"r²SCAN": 0.27, "LAK": 0.27, "HSE06": 0.23}}, {"nucleus": "⁷¹Ga of atom 24", "is": "a metal with a share of the trapped electrons", "neighbours": "O at 1.94, 2.00, 2.01 and 2.25 Å; nearest metal Ga at 3.10 Å", "from_the_defect_Å": 1.8, "in_the_perfect_film": "O at 1.89, 1.91, 1.96, 1.98 and 2.13 Å; nearest metal Ga at 3.14 Å", "moved_from_there_Å": 0.12, "s_electrons_gained_in_r²SCAN": 0.14, "in_the_perfect_film_in_r²SCAN": {"C_Q_MHz": -19.6, "η": 0.31}, "C_Q_MHz": {"r²SCAN": -15.0, "LAK": -16.7, "HSE06": -16.2}, "η": {"r²SCAN": 0.3, "LAK": 0.28, "HSE06": 0.28}}, {"nucleus": "¹¹⁵In of atom 6", "is": "a metal with a share of the trapped electrons", "neighbours": "O at 2.10, 2.10, 2.20, 2.29 and 2.42 Å; nearest metal Ga at 3.16 Å", "from_the_defect_Å": 2.12, "in_the_perfect_film": "O at 2.09, 2.10, 2.17, 2.18, 2.32 and 2.38 Å; nearest metal Ga at 3.22 Å", "moved_from_there_Å": 0.11, "s_electrons_gained_in_r²SCAN": 0.06, "in_the_perfect_film_in_r²SCAN": {"C_Q_MHz": 270, "η": 0.57}, "C_Q_MHz": {"r²SCAN": -251, "LAK": -245, "HSE06": -264}, "η": {"r²SCAN": 0.85, "LAK": 0.93, "HSE06": 0.9}}], "other_atoms_within_4_Å": {"columns": "the atom (and its neighbours), its distance from the defect in Å, C_Q in MHz in the perfect film in r²SCAN, the same here in r²SCAN, LAK and HSE06, and η here in r²SCAN", "rows": ["Zn 63 (4 O, was 5 O) 2.42 4.2 41.7 42.4 41.3 0.13", "O 124 (In2Ga2) 2.76 2.73 2.79 2.60 2.88 0.54", "O 150 (InGa2) 2.80 5.40 5.93 5.52 6.09 0.40", "O 110 (InGa3) 2.81 2.58 2.84 2.72 2.87 0.29", "Ga 41 (5 O) 2.81 24.6 19.3 19.4 19.8 0.06", "O 146 (In2Ga2) 2.96 2.50 2.20 2.14 2.41 0.37", "O 86 (InGaZn) 3.04 5.69 5.80 5.39 5.99 0.35", "O 122 (In3Ga) 3.08 -1.18 -1.13 -1.13 -1.18 0.74", "Ga 33 (4 O) 3.19 -19.2 -18.7 -18.8 -19.5 0.68", "O 149 (InGaZn2) 3.28 -1.90 1.77 1.70 1.76 0.79", "O 155 (InGa2Zn) 3.28 1.45 -1.44 -1.35 1.55 0.93", "O 139 (In2GaZn) 3.34 -1.72 -2.04 -2.00 -2.05 0.66", "Ga 39 (4 O) 3.45 20.6 17.6 17.7 18.3 0.74", "O 154 (InGa2) 3.66 3.62 4.21 3.95 4.47 0.37", "O 115 (In2Zn2) 3.76 2.08 -1.80 -1.71 -1.86 0.88", "In 11 (5 O) 3.77 126 116 115 121 0.48", "O 125 (Ga2Zn2) 3.77 -2.91 -2.99 -2.81 -3.18 0.82", "O 135 (In3Ga) 3.80 2.11 2.00 1.88 2.09 0.28"]}, "run_times": ["r²SCAN ground state, with core levels and field gradients, in VASP, 2 runs (167 to 168 atoms): 502 to 1,021 s each on 16 vCPUs (AMD EPYC, Intel Xeon).", "LAK ground state, with core levels and field gradients, in VASP (167 atoms): 860 s on 16 vCPUs (AMD EPYC).", "HSE06 ground state, with core levels and field gradients, in VASP (167 atoms): 2,955 s on 16 vCPUs (AMD EPYC)."]}